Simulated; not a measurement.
{"formula": "Cr3Si", "space_group": "Pm-3n", "property": "the elastic constants, and the bulk, shear and Young's moduli", "method": {"name": "small strains, starting from the crystal as relaxed in optB88-vdW", "program": "VASP 6.6.1", "run_in": "optB88-vdW", "as_run": ["VASP strained the relaxed crystal, in optB88-vdW."], "in_general": "The cell is strained slightly along each independent direction, its atoms are relaxed, and the elastic constants are read from the stresses, in the ground state's own method and magnetic order. The moduli are Hill's means for a dense polycrystal at 0 K. They say how a perfect crystal gives at first, and nothing of when it yields or breaks. Our DFT code, VASP or ABINIT gives the forces and stresses, and our own scripts fit the constants to them. Outside our DFT code they also relax the atoms, and they correct VASP's stress for its cutoff."}, "notes": ["VASP strained the relaxed crystal, in optB88-vdW."], "values": {"bulk_modulus_in_GPa": 246, "shear_modulus_in_GPa": 148, "Young's_modulus_in_GPa": 369}, "structure": {"cell": {"a": 4.51}, "sites": [["Cr", "6c", 0.25, 0, 0.5], ["Si", "2a", 0, 0, 0]], "relaxed_in": "optB88-vdW", "starting_structure": "a measured one from the Crystallography Open Database"}, "notes_on_the_results": {"notes": ["Elastic constants in GPa (atoms relaxed under strains of about 2%): C₁₁ = 472, C₁₂ = 133, C₄₄ = 134.", "A polycrystal, by Hill's mean: bulk modulus 246 GPa, shear modulus 148 GPa, Young's modulus 369 GPa, Poisson's ratio 0.25."]}, "run_times": {"this_calculation": ["The learned potential PET-OMat, finite-difference Hessian to precondition DFT's relaxation, 2 runs (8 atoms): 9 s each on 4 vCPUs (AMD EPYC).", "VASP, optB88-vdW relaxation in a fixed cell for the elastic constants, 2 runs (8 atoms, 15×15×15 k-mesh): 16 min (2 steps) and 17 min (3 steps) on 16 vCPUs (AMD EPYC).", "Together these used 8.9 vCPU-hours."]}}